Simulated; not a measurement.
{"formula": "BeO", "space_group": "P6_3mc", "property": "phonon-limited carrier mobility", "of": {"carriers": "electrons"}, "method": {"name": "Iterated Boltzmann equation with all phonons and electron–phonon matrix elements in PBEsol at the structure given, dipoles and quadrupoles included, on bands that our own script fitted to HSE06's, without spin–orbit coupling", "program": "ABINIT 10.8.3, and our DFT code for HSE06's bands", "known_error": "It leaves out defects, dopants, polarons and two-phonon scattering, and in our tests ten mobilities of crystals without oxygen came out 0.7 to 3.2 times those measured, and those of KTaO₃'s and anatase's electrons, which lie in bands of d states, five and eight times."}, "notes": ["The conductivity mass is the harmonic mean over three axes.", "Values without an axis are means over directions.", "The acoustic phonons' share is that of the resistivity's mean over directions, on the coarser mesh of wavevectors.", "The remaining notes are on the crystal's structure and ground state.", "The gap in r²SCAN is typically 20 to 30% too narrow, by our tests."], "values": {"drift_mobility_300K_cm2_per_V_s": 450, "drift_mobility_by_axis_300K_cm2_per_V_s": {"a": 460, "c": 450}, "weighted_mobility_300K_cm2_per_V_s": 200, "diffusion_coefficient_300K_cm2_per_s": 12, "momentum_relaxation_time_300K_fs": 150, "acoustic_branches_share_of_resistance_to_nearest_5_percent": 50, "conductivity_mass_300K_in_electron_masses": 0.59, "conductivity_mass_by_axis_300K_in_electron_masses": {"a": 0.62, "c": 0.54}, "density_of_states_mass_of_all_valleys_300K_in_electron_masses": 0.59, "effective_density_of_states_300K_1e19_per_cm3": 1.1, "modelled_seebeck_coefficient_at_1e18_per_cm3_300K_microvolt_per_K": -390, "modelled_highest_power_factor_300K_microwatt_per_cm_K2": 29, "electronic_permittivity": 2.9, "static_permittivity": 6.9, "highest_phonon_energy_meV": 137}, "structure": {"cell": {"a": 2.69, "c": 4.37}, "sites": [["Be", "2b", "1/3", "2/3", 0], ["O", "2b", "1/3", "2/3", 0.3777]], "relaxed_in": "r²SCAN", "starting_structure": "a measured one from the Crystallography Open Database"}, "measured": ["The measured static permittivity is 7.16, a mean over directions, by the two-terminal method (quoted by Shannon et al., American Mineralogist, 1992).", "A static permittivity can change greatly with temperature where a phonon is soft."], "ground_state": {"method": "r²SCAN", "program": "our DFT code", "energy_above_hull_meV_per_atom": 0, "magnetic_order": "none"}, "notes_on_the_results": {"notes": ["The electrons lie in one valley at Γ.", "The permittivities are PBEsol's, with its gap widened by 1.98 eV, as much as HSE06 widens it between PBEsol's edges. 1/ε∞ − 1/ε₀, together with the polar phonons' energy, sets how strongly those of long wavelength scatter. At shorter wavelengths the scattering keeps more of PBEsol's own screening.", "The Seebeck coefficient and the power factor are from a model with these carriers alone, in which the conductivity is a power of the energy, fitted to the Boltzmann equation's solution. The power factor is the highest within the doping that the model covers, at about 2 × 10¹⁹ per cm³. The model leaves out scattering by dopants, screening by their carriers, and phonon drag. In our tests on 19 samples of seven crystals, within the doping that it covers, it gave 0.3 to 1.4 times the measured Seebeck coefficients, and typically 0.8 times. It gave 1.2 to 6 times four measured power factors. Whether a crystal with so wide a gap can be doped that far isn't calculated.", "With PBEsol's own bands (conductivity mass 0.62 mₑ) and electronic permittivity (3.1), the mobility would be about the same. With a third as many wavevectors for the carriers, the mobility is 4% higher."]}, "run_times": {"this_property": ["ABINIT, PBEsol search for band valleys with its ground state (4 atoms): 46 s on 32 vCPUs (AMD EPYC).", "ABINIT, PBEsol DFPT electron–phonon coupling with its ground state and iterative Boltzmann mobilities (4 atoms, 144-point q-mesh, k-meshes up to 76×76×40 near the band edge): 12 min on 60 vCPUs (Intel Xeon)."]}}